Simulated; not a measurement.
{"formula": "Ca2LaYSe4", "space_group": "P2/m", "property": "Bader charges", "method": {"name": "r²SCAN+rVV10, with Bader's analysis of the density", "program": "our DFT code", "known_error": "In our tests on over 100 crystals, our DFT code's and VASP's mean charges of an element differed by 0.01 e in the median, and by about 0.3 e at most, in perchlorates, where our DFT code's match a calculation with all the electrons."}, "notes": ["A Bader charge is not an oxidation state: in a salt it's usually smaller, and in an alloy it also counts how the atoms share the space.", "Our own script averages the atoms' charges, and gives any maximum of the density on a bond between two like atoms of a non-metal or metalloid to those atoms.", "Electrons between the atoms, as in an electride, count as an atom's unless the density has a maximum there."], "values": {"mean_charges_e": {"Ca": 1.44, "La": 1.57, "Y": 1.76, "Se": -1.55}, "mean_basin_volumes_Å3": {"Ca": 13.8, "La": 22.8, "Y": 16.7, "Se": 34.6}}, "structure": {"cell": {"a": 7.2, "b": 4.146, "c": 7.287, "beta": 109.16}, "sites": [["Ca", "1a", 0, 0, 0], ["Ca", "1e", 0.5, 0.5, 0], ["La", "1f", 0, 0.5, 0.5], ["Y", "1g", 0.5, 0, 0.5], ["Se", "2m", 0.262, 0, 0.7579], ["Se", "2n", 0.2584, 0.5, 0.2491]], "relaxed_in": "r²SCAN+rVV10", "starting_structure": "a calculated one from the Alexandria database"}, "ground_state": {"method": "r²SCAN+rVV10", "program": "our DFT code", "energy_above_hull_meV_per_atom": 46, "magnetic_order": "none"}, "run_times": {"this_property": ["Our DFT code, r²SCAN+rVV10 single point with Bader charges (8 atoms, 420 k-points): 17 s on 16 vCPUs (AMD EPYC)."]}}